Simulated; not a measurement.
{"formula": "MoPt", "space_group": "Pmma", "property": "core-level shift in X-ray photoemission", "of": {"line": "Mo 3d", "reference": "molybdenum, in space group 229"}, "method": {"name": "r²SCAN without spin–orbit coupling, with a core electron lifted to the Fermi level on one atom in a supercell of 32 atoms, and the valence electrons relaxed (ΔSCF). Our own script subtracts the reference crystal's result", "program": "VASP 6.6.1", "known_error": "In our tests on 43 lines of metals it missed the measured shifts by 0.3 eV on average, and Pd's and Pt's in intermetallics were about 0.6 too high."}, "notes": ["A positive shift is a higher binding energy than the reference's. The initial-state part is from the level's depth in the ground state, and the screening part is positive where the hole is screened less well than in the reference. Satellites, vibrations and surfaces are left out.", "The level's depth is from the crystal's own cell, and the screening part from two runs of the supercell with the same settings, with the hole and without. There the hole's atom is a species of its own, and the others may have softer PAW files.", "The reference was calculated at its measured structure."], "structure": {"cell": {"a": 4.476, "b": 2.729, "c": 4.952}, "sites": [["Mo", "2e", 0.25, 0, 0.1623], ["Pt", "2f", 0.25, 0.5, 0.6632]], "relaxed_in": "r²SCAN", "starting_structure": "a calculated one from the Materials Project"}, "values": {"binding_energy_from_the_fermi_level_eV": 227.86, "binding_energy_shift_eV": -0.04, "initial_state_part_eV": 0.17, "screening_part_eV": -0.2, "counted_from": "the Fermi level", "reference_counted_from": "the Fermi level"}, "ground_state": {"method": "r²SCAN", "program": "our DFT code", "energy_above_hull_meV_per_atom": 0, "magnetic_order": "none"}, "run_times": {"this_property": ["VASP, r²SCAN ground state with its core levels, 2 runs: 26 s (1 atom, 24×24×24 k-mesh) and 2.8 min (4 atoms, 3,520 k-points) on 16 vCPUs (AMD EPYC).", "VASP, r²SCAN ΔSCF core-level binding energy from a ground state and a core-hole run, 2 runs (4×4×4 k-mesh): 4.3 min (27 atoms) and 9.0 min (32 atoms) on 16 vCPUs (AMD EPYC).", "Together these used 4.4 vCPU-hours.", "Its runs, timed or not, include those on its reference."]}}